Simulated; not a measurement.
{"formula": "K2S3O6", "space_group": "Pnma", "property": "relaxed structure and formation energy", "method": {"name": "r²SCAN", "program": "dft", "known_error": "On oxides and halides in our tests, it missed measured formation enthalpies by 0.07 eV per atom and volumes by 1% on average. Its competing phases and elements may have used any of our builds. Put on one zero, their energies agreed within 0.13 meV per atom in nine of ten, but about one magnetic run in fifty ended in another state."}, "notes": ["The hull is built from a list of measured and predicted phases of these elements, in the same method. Most of those were relaxed by a learned potential and then loosely by DFT, which in a few left the potential's cell as it was.", "A label such as K1 counts that element's sites, in the structure's order.", "The formation energy is relative to bcc K, orthorhombic S₈ and O₂ molecules.", "Our list of phases has no other structure of this formula, so none was compared.", "The gap in r²SCAN is typically 20 to 30% too narrow, by our tests."], "caution": "Some of these results are doubtful; see the notes after them.", "structure": {"cell": {"a": 9.819, "b": 5.726, "c": 13.688}, "sites": [["K", "4c", 0.1322, 0.25, 0.0906], ["K", "4c", 0.1766, 0.25, 0.7607], ["S", "4c", 0.0313, 0.25, 0.3216], ["S", "4c", 0.0929, 0.25, 0.4699], ["S", "4c", 0.3053, 0.25, 0.4697], ["O", "4c", 0.3255, 0.25, 0.5757], ["O", "4c", 0.3838, 0.25, 0.1651], ["O", "8d", 0.0828, 0.0375, 0.2761], ["O", "8d", 0.1445, 0.5381, 0.9227]], "relaxed_in": "r²SCAN", "before_relaxation": {"source": "a measured one from the Crystallography Open Database", "space_group": "Pnma", "cell": {"a": 9.77, "b": 5.76, "c": 13.63}, "sites": [["K", "4c", 0.131, 0.25, 0.089], ["K", "4c", 0.181, 0.25, 0.764], ["S", "4c", 0.033, 0.25, 0.319], ["S", "4c", 0.083, 0.25, 0.472], ["S", "4c", 0.306, 0.25, 0.472], ["O", "4c", 0.347, 0.25, 0.583], ["O", "4c", 0.375, 0.25, 0.194], ["O", "8d", 0.083, 0.042, 0.278], ["O", "8d", 0.139, 0.542, 0.917]]}}, "values": {"formation_energy_eV_per_atom": -1.598, "energy_above_hull_meV_per_atom": 41, "cohesive_energy_eV_per_atom": 4.11, "band_gap_eV": 4.05, "gap_is_direct": true, "least_direct_gap_eV": 4.05, "density_g_per_cm3": 2.33, "volume_Å3_per_atom": 17.49, "magnetic_order": "none", "dimensions_of_bonding": 3, "is_polar": false, "nearest_neighbours_Å": {"S–O": 1.46, "S–S": 2.09, "K–O": 2.67}, "neighbours": {"K1": "9 O at 2.67 to 2.98 Å", "K2": "9 O at 2.78 to 3.20 Å", "S1 and S3": "3 O at 1.46 Å and 1 S at 2.09 to 2.12 Å", "S2": "2 S at 2.09 and 2.12 Å (106° apart)", "O1, O3 and O4": "1 S at 1.46 Å and 3 K at 2.78 to 3.07 Å", "O2": "1 S at 1.46 Å and 3 K (1 at 2.67 and 2 at 3.20 Å)"}, "shortest_distances_of_other_pairs_Å": {"K–S": 3.31}, "lowest_mixture_of_other_formulas": [{"formula": "K2S2O7", "space_group": "C2/c", "share_of_atoms": 0.667, "formation_energy_eV_per_atom": -1.808, "structure_is_from": "the Materials Project"}, {"formula": "K2SO4", "space_group": "Pnma", "share_of_atoms": 0.212, "formation_energy_eV_per_atom": -2.047, "structure_is_from": "the Materials Project"}, {"formula": "S", "share_of_atoms": 0.121}], "energy_above_that_mixture_meV_per_atom": 41}, "measured": ["Measured at an unlisted temperature: a = 9.770 Å, b = 5.760 Å and c = 13.630 Å (Zeitschrift für Kristallographie 89, 529, 1934; COD 1010244). Cells that old were often given in kX units, and so may be 0.2% too short. The relaxed volume is 0.3% larger. In the measured cell, the relaxed fractional coordinates put the farthest atom 0.40 Å from its measured place. One S atom's 3 nearest O in the measured crystal lie at a mean of 1.53 Å, and in the relaxed one the same atoms lie at a mean of 1.46 Å. Either the calculation or the measurement may be at fault, since published coordinates are often much less sure than the cell.", "Measured: density 2.304 g/cm³ (orthorhombic).", "Measured: density 2.32 g/cm³ (K5_1 type).", "Measured: formation enthalpy -1678.2 kJ/mol (K5_1 type, 298 K).", "Measured: formation enthalpy -409.7 kcal/mol.", "Measured: formation enthalpy -1.5812 eV/atom (K5_1 type, 298 K).", "Measured: volume 17.43 Å³/atom (diffraction)."], "notes_on_the_results": {"notes": ["DFT reaches this structure both by itself and after a learned potential has taken the relaxation's first steps. No distortion of lower symmetry was looked for, except any that an order of spins or orbitals brings, so the crystal may be unstable against one.", "The crystal's relaxation moved far from the starting structure.", "The relaxed crystal is itself among the listed phases, one from the Materials Project, and the Materials Project or the COD lists a sample in its space group.", "No moments survive from a start with parallel spins.", "The band gap is direct, at Γ."]}, "run_times": {"relaxation_and_ground_state": ["The learned potential PET-MAD, first guess at the structure, which DFT may not use (44 atoms): 20 s on 4 vCPUs (AMD EPYC).", "r²SCAN single point, 3 runs (44 atoms): from 54 s (60 k-points) to 1.7 min (12 k-points, spin-polarised) on 4 vCPUs (Intel Xeon), summing to 4.2 min.", "r²SCAN relaxation, 2 runs (44 atoms, 8 steps): 35 s (8 k-points) and 66 s (16 k-points) on 4 vCPUs.", "r²SCAN single point with band energies, 2 runs (44 atoms, 16 k-points): 39 s (bands at 4 k-points) and 51 s (bands at 36 k-points) on 4 vCPUs (Intel Xeon).", "Together these used 31 vCPU-minutes."]}}